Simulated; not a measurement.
{"formula": "Li2TaNbO6", "space_group": "R3", "property": "surface energy and band edges", "of": {"face": "(1 1 -2 0)", "terminations": ["O, with O at 0.65 Å and O at 1.00 Å beneath it as cut", "O, with O at 0.65 Å and O at 1.00 Å beneath it as cut"]}, "method": {"name": "r²SCAN on a slab, with HSE06 for the band edges that are marked so", "program": "dft", "known_error": "In our tests on ten faces, ionisation energies were on average 0.4 eV off in HSE06 and 0.8 in r²SCAN, and up to 1.1 and 1.7 too low (MgO), and seven faces' affinities 0.3 and 0.4 eV off on average, and up to 0.9 and 1.2; the surface energy is untested."}, "notes": ["The band edges are the crystal's own, and leave out the face's states in the gap, which either side may hold.", "The cut isn't flat, but goes round some atoms.", "The cut breaks 19.5 Li–O (2.03 to 2.27 Å), 4.9 Nb–O (2.11 Å) and 4.9 Ta–O (2.10 Å) bonds per nm², for the two new faces together.", "The slab's two sides end in the same planes, but their atoms may lie differently, so its energy and stress are their means, and any pair of numbers has one for each.", "The slab is bare and stoichiometric. A learned potential (PET-OMat) chose its cut and starting positions, from which r²SCAN relaxed it, with its middle held. A reconstruction may have been missed.", "The values leave out spin–orbit coupling.", "The remaining notes are on the crystal's structure and ground state.", "In a wide-gap oxide of Ti, V, Nb, Ta, Mo or W, the gap in r²SCAN is typically 0 to 15% below the measured edge of absorption, by our tests."], "caution": "Some of these results are doubtful; see the notes after them.", "structure": {"cell": {"a": 5.136, "c": 13.84}, "sites": [["Li", "3a", 0, 0, 0], ["Li", "3a", 0, 0, 0.4965], ["Ta", "3a", 0, 0, 0.7152], ["Nb", "3a", 0, 0, 0.2159], ["O", "9b", 0.0456, 0.3437, 0.7814], ["O", "9b", 0.0466, 0.7029, 0.2817]], "relaxed_in": "r²SCAN", "starting_structure": "an ordered model of a disordered alloy, made by putting other elements into a structure from the Materials Project or the Crystallography Open Database and relaxing it with the learned potential PET-OMat", "slab": {"atoms": 60, "thickness_A": 15.4, "surface_cell": {"a": 5.48, "b": 7.51, "gamma": 84.9}}}, "values": {"mean_surface_energy_J_per_m2": 1.34, "ionisation_energy_eV": [8.38, 8.49], "electron_affinity_eV": [4.31, 4.42], "ionisation_energy_hse06_eV": [9.15, 9.26], "electron_affinity_hse06_eV": [4.04, 4.15], "filled_surface_states_above_valence_top_eV": 0.29, "mean_tensile_surface_stress_averaged_over_directions_N_per_m": 1.8, "outer_atoms_move_out_from_slab_middle_A": [{"O": -0.15}, {"O": -0.04}]}, "ground_state": {"method": "r²SCAN", "program": "dft", "energy_above_hull_meV_per_atom": 2, "magnetic_order": "none"}, "notes_on_the_results": {"notes": ["The surface stress isn't converged with thickness: a thinner slab gives 1.3 N/m."]}, "run_times": {"this_property": ["The learned potential PET-OMat, first guess at the structure, which DFT may not use (10 atoms): 8 s on 4 vCPUs (AMD EPYC).", "The learned potential PET-OMat, screening and relaxations of candidate slabs, 6 runs (at most 128 atoms): from 1.8 min (1 face) to 10 min (14 faces) on 16 vCPUs, summing to 22 min.", "r²SCAN single point, 21 runs: from 9 s (20 atoms, 88 k-points) to 7.5 min (160 atoms, 33 k-points, cell with vacuum) on 16 vCPUs (AMD EPYC), summing to 29 min.", "r²SCAN single point, 7 runs: from 5 s (10 atoms, 120 k-points) to 35 s (40 atoms, 6 k-points, cell with vacuum) on 4 vCPUs (AMD EPYC), summing to 79 s.", "r²SCAN relaxation in a fixed cell, 4 runs (cell with vacuum): from 35 s (40 atoms, 9 k-points, 9 steps) to 3.0 min (110 atoms, 8 k-points, 15 steps) on 16 vCPUs (AMD EPYC), summing to 5.0 min.", "r²SCAN single point with band energies, 2 runs (cell with vacuum): 52 s (60 atoms, 12 k-points, bands at 29 k-points) and 2.0 min (110 atoms, 8 k-points, bands at 22 k-points) on 16 vCPUs (AMD EPYC).", "r²SCAN single point with band energies (10 atoms, 4×4×4 k-mesh, bands at 1 k-point): 3 s on 4 vCPUs (AMD EPYC).", "HSE06 single point with band energies (10 atoms, 4×4×4 k-mesh, bands at 6 k-points): 14 s on 16 vCPUs (AMD EPYC).", "HSE06 single point, 2 runs (cell with vacuum): 6.4 min (40 atoms, 6 k-points) and 7.9 min (70 atoms, 3 k-points) on 16 vCPUs (AMD EPYC).", "Together these used 20 vCPU-hours.", "These runs were for 7 cuts of its faces together."]}}